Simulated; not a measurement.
{"material": "A stack of α-In₂Se₃ (fourfold side down), α-In₂Se₃ (fourfold side up) and α-In₂Se₃ (fourfold side down), from the bottom, stacked as AbBcA CaBbC AbBcA", "series": ["3 layers of α-In₂Se₃: the stacking changes"], "method": "Plane-wave PAW DFT in VASP, with static nuclei and a dipole correction, for a free-standing stack. It's relaxed in r²SCAN+rVV10 at 380 eV and 9×9 k-points, and again in each of rev-vdW-DF2, optB86b-vdW and LDA, on that method's own lattice. The lattice is the lone layer's. HSE06-D3(BJ) gives single points on the r²SCAN+rVV10 structures, at 350 eV and 6×6 k-points. Levels are generalised Kohn–Sham ones, on the mesh and the lines of symmetry, or for HSE06 on its mesh and at the main method's edges and valleys. Spin–orbit coupling is left out unless it's named, and starts with spin were tried in r²SCAN+rVV10. Each layer's type of structure is assumed, and it may never have been made in that form. The stacking is chosen, and keeps its threefold symmetry. It needn't be the lowest. The FFT grids are set by hand, so that compared runs share them, and VASP warns wherever one is under its accurate size.", "definitions": "A stacking's letters are its planes' sites from the bottom, with capitals for the anions and a space between layers. Two layers are parallel if the sites run the same way from the first plane of each to its second. The binding energy is against the layers alone on the same lattice, per area of one interface, and a spacing is between the facing planes of atoms. The potential's step is the electrostatic potential in the vacuum above less that below, and so is positive where the dipole points up. An electron's vacuum level is that much higher below than above. The polarisation is the dipole per area, which is ε₀ times the step. The moved electrons are those that cross the middle of a gap as the layers are put together.", "known_errors": ["Against measurements, r²SCAN+rVV10's mean absolute error, as a share of their mean, is 16% for the steps of BN's and four dichalcogenides' parallel stacks of 2 to 6 layers (chiefly Wang et al., arXiv:2108.07659, and Cao et al., arXiv:2407.20303; 14 values, mostly too low; 18% in changes between like cases, with 13 of 16 the right way; mark met); 0.3% for hexagonal layers' lattice constants, against their bulk crystals' (11 values, mostly too high; 2.2% in changes between like cases, with 53 of 53 the right way; mark met); 1.6% for the distances between layers' middles, against their bulk crystals' (13 values, mostly too high; 3.4% in changes between like cases, with 67 of 67 the right way; mark met). The marks are our own, and were set beforehand.", "r²SCAN+rVV10's steps are 10% off measured ones in bilayers and 20% in thicker stacks, for BN and dichalcogenides. It puts MoS₂'s above those of WS₂, MoSe₂ and WSe₂, where the one study of all four puts it lowest.", "The LDA has no long-range dispersion. Its binding energies in an early sample of bilayers differ from r²SCAN+rVV10's by 34% (144 cases, mostly below, and 50% at worst).", "Band edges and gaps weren't checked against measurements. These methods' gaps, HSE06's included, are usually under a free layer's quasiparticle gap."], "layers": [{"layer": "α-In₂Se₃ (fourfold side down)", "structure": "of α-In₂Se₃'s type", "r²SCAN+rVV10": {"own_lattice_constant_A": 4.028, "strain_percent": 0.0, "size_of_its_own_step_V": 1.364}}, {"layer": "α-In₂Se₃ (fourfold side up)", "structure": "of α-In₂Se₃'s type", "r²SCAN+rVV10": {"own_lattice_constant_A": 4.028, "strain_percent": 0.0, "size_of_its_own_step_V": 1.364}}], "each_layer_against_the_one_below": ["parallel", "parallel"], "lattice_constant_A": {"r²SCAN+rVV10": 4.028, "rev-vdW-DF2": 4.057, "optB86b-vdW": 4.047, "LDA": 3.982}, "binding_energy_meV_per_A2": {"r²SCAN+rVV10": 15.52, "LDA": 10.55}, "spacings_from_the_bottom_A": {"r²SCAN+rVV10": [3.122, 3.089], "rev-vdW-DF2": [3.01, 2.955], "optB86b-vdW": [3.01, 2.96], "LDA": [2.882, 2.81]}, "potential's_step_mV": {"r²SCAN+rVV10": -1364.8, "rev-vdW-DF2": -1166.3, "optB86b-vdW": -1176.9, "LDA": -1265.8, "HSE06-D3(BJ)": -1398.7}, "methods_agree_on_its_sign": "yes", "polarisation_pC_per_m": {"r²SCAN+rVV10": -12.084, "rev-vdW-DF2": -10.327, "optB86b-vdW": -10.42, "LDA": -11.208, "HSE06-D3(BJ)": -12.384}, "rise_of_the_mean_potential_at_the_atoms_from_each_layer_to_the_next_mV": {"r²SCAN+rVV10": [6.1, -12.2], "rev-vdW-DF2": [5.2, -15.3], "rev-vdW-DF2 with spin–orbit coupling": [5.1, -14.9], "optB86b-vdW": [5.3, -14.9], "LDA": [3.1, -18.1], "HSE06": [6.8, -9.3]}, "electrons_moved_up_across_each_gap_1e12_per_cm2": {"r²SCAN+rVV10": [0.0, 0.05]}, "gap_eV": {"r²SCAN+rVV10": 0.844, "LDA": 0.345, "HSE06": 1.191}, "valence_and_conduction_edges_against_the_vacuum_above_eV": {"r²SCAN+rVV10": [-6.663, -5.819], "LDA": [-6.416, -6.07], "HSE06": [-6.906, -5.715]}, "their_places": {"r²SCAN+rVV10": ["0.30 of the way from Γ to M, with 50%, 50% and 0% on the layers from the bottom", "Γ, with 12%, 46% and 42% on the layers from the bottom"], "rev-vdW-DF2 with spin–orbit coupling": ["Γ, with 50%, 50% and 0% on the layers from the bottom", "Γ, with 18%, 42% and 40% on the layers from the bottom"], "HSE06": ["0.30 of the way from Γ to M, with 50%, 50% and 0% on the layers from the bottom", "Γ, with 12%, 46% and 42% on the layers from the bottom"]}, "r²SCAN+rVV10_structure": {"cell_A": [[3.4881, -2.0138, 0.0], [3.4881, 2.0138, 0.0], [0.0, 0.0, 41.0]], "fractional_positions": {"Se": "0.0000 0.0000 0.1771; 0.3333 0.3333 0.2687; 0.0000 0.0000 0.3418; 0.6667 0.6667 0.4179; 0.3333 0.3333 0.4910; 0.6667 0.6667 0.5826; 0.0000 0.0000 0.6579; 0.3333 0.3333 0.7495; 0.0000 0.0000 0.8226", "In": "0.3333 0.3333 0.2074; 0.6667 0.6667 0.3098; 0.0000 0.0000 0.4500; 0.3333 0.3333 0.5523; 0.3333 0.3333 0.6883; 0.6667 0.6667 0.7906"}}, "run_times": ["r²SCAN+rVV10 relaxation in VASP, 3 runs (5 atoms): 115 to 306 s each on 8 vCPUs (AMD EPYC, Intel Xeon).", "r²SCAN+rVV10 relaxation in VASP (15 atoms): 1,878 s on 16 vCPUs (AMD EPYC).", "r²SCAN+rVV10 single point and bands in VASP (15 atoms): 1,184 s on 32 vCPUs (AMD EPYC).", "rev-vdW-DF2 relaxation in VASP, 3 runs (5 to 15 atoms): 144 to 757 s each on 8 vCPUs (AMD EPYC).", "rev-vdW-DF2 single point and bands in VASP (15 atoms): 240 s on 16 vCPUs (Intel Xeon).", "rev-vdW-DF2 single point and bands with spin–orbit coupling in VASP (15 atoms): 1,620 s on 32 vCPUs (AMD EPYC).", "optB86b-vdW relaxation in VASP, 3 runs (5 to 15 atoms): 130 to 785 s each on 8 vCPUs (AMD EPYC, Intel Xeon).", "optB86b-vdW single point and bands in VASP (15 atoms): 517 s on 16 vCPUs (AMD EPYC).", "LDA relaxation in VASP, 3 runs (5 to 15 atoms): 52 to 842 s each on 8 vCPUs (AMD EPYC).", "LDA single point and bands in VASP (15 atoms): 266 s on 16 vCPUs (AMD EPYC).", "r²SCAN+rVV10 single points with spin in VASP (15 atoms): 1,432 s on 16 vCPUs (Intel Xeon).", "r²SCAN+rVV10 single points of the layers, together and alone, in VASP (15 atoms): 1,451 s on 16 vCPUs (AMD EPYC).", "HSE06-D3(BJ) single point in VASP (15 atoms): 4,002 s on 32 vCPUs (AMD EPYC)."]}